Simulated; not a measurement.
{"formula": "UIBr2", "space_group": "Cmcm", "property": "orbital make-up of the electronic states", "method": {"name": "r²SCAN+rVV10, with Löwdin's projections of the states", "program": "our DFT code", "known_error": "In our tests on 61 crystals, our DFT code and VASP agreed within 0.05 eV on a centre and 1 point on a share nine times in ten, but another choice of orbitals often changes a share by 10 to 60% of itself, and typically moves a centre by 0.1 eV, or by 0.3 for an early metal's d and 0.7 for a metal's p."}, "notes": ["Our DFT code projects the states on free atoms' orbitals, made orthogonal by Löwdin's method, and our own script averages over energy, so counts and shares are approximate.", "A shell's centre is the mean energy of the middle 80% of its filled states, over all its element's atoms, and its marks are the means around their 10% and 90% points. Its count includes its share of the bonds, so a formally empty shell has one too.", "Energies are from the valence-band top, and states are counted down to −12 eV, or −17 for U 6d, I 5p and Br 4p. A shell may have gaps between its marks, so its centre is a mean and needn't be a level. Weight in a distant band can pull a mark far out, and the centre too.", "In reality the 5f states of U are much changed by spin–orbit coupling and by correlation, which are left out, so their figures are only a rough guide.", "The shares of the highest filled and the lowest empty state are means over any states that are degenerate with them. Those within 0.3 eV can differ, since a flatter band nearby can outweigh that state.", "The rest of the states lies in shells that aren't named, such as most elements' outer s, or in no orbital, as between the atoms. Most metals' empty p shells aren't projected on, so their neighbours' counts and shares take in part of that weight.", "The d shell of U is wide enough to take in part of the neighbours' states, so its weight in the filled states can be too high.", "These states are calculated without spin–orbit coupling, which would split Br 4p and I 5p.", "The remaining notes are on the crystal's structure and ground state.", "A partly filled 5f shell has several states in r²SCAN, and a calculation can end in one that is up to 0.1 eV per atom above the lowest, with another gap and another ranking of the magnetic orders.", "The ground state's moments on uranium are the spins alone, without the orbital moments that spin–orbit coupling brings. The real moments on uranium, and their order, may be quite different, or they may vanish.", "r²SCAN puts the filled 5f levels of uranium too high and the empty ones too low, so the real gap may be much wider than r²SCAN's, as it was by 1.5 to 2 eV in our tests of three dioxides.", "With spin–orbit coupling a gap in r²SCAN+rVV10 is usually too narrow, so it needn't be nearer the real one than the gap without.", "r²SCAN+rVV10 can choose the wrong magnetic order, or give one to a crystal that really has none."], "caution": "The crystal's structure or ground state is in some doubt; see the notes after the results.", "structure": {"cell": {"a": 4.258, "b": 13.174, "c": 9.227}, "sites": [["U", "4c", 0, 0.2431, 0.25], ["I", "4c", 0, 0.5661, 0.25], ["Br", "8f", 0, 0.1527, 0.5659]], "relaxed_in": "r²SCAN+rVV10", "starting_structure": "a calculated one from the Alexandria database"}, "values": {"filled_shells": {"U 6d": {"electrons_per_atom": 1.8, "centre_eV": null, "lower_mark_eV": null, "upper_mark_eV": -2.8}, "U 5f": {"electrons_per_atom": 3.2, "centre_eV": -0.39, "lower_mark_eV": -2.1, "upper_mark_eV": -0.2}, "I 5p": {"electrons_per_atom": 5.2, "centre_eV": -3.1, "lower_mark_eV": -4.7, "upper_mark_eV": -2.3}, "Br 4p": {"electrons_per_atom": 5.3, "centre_eV": -4.29, "lower_mark_eV": -5.6, "upper_mark_eV": -2.9}}, "shares_within_0.3_eV_of_the_valence_band_top_percent": {"U 5f": 92, "Br 4p": 3, "I 5p": 2, "U 6d": 2, "the rest": 1}, "shares_within_0.3_eV_of_the_conduction_band_bottom_percent": {"U 6d": 66, "U 5f": 15, "Br 4p": 9, "I 5p": 2, "the rest": 8}, "shares_of_the_highest_filled_state_percent": {"U 5f": 88, "I 5p": 9, "Br 4p": 2, "U 6d": 1}, "shares_of_the_lowest_empty_state_percent": {"U 6d": 75, "Br 4p": 9, "U 5f": 7, "I 5p": 1, "the rest": 8}, "other_spins_edge_below_the_valence_band_top_eV": 1.85, "other_spins_edge_above_the_conduction_band_bottom_eV": 0.61, "top_and_bottom_have_opposite_spins": false}, "ground_state": {"method": "r²SCAN+rVV10", "program": "our DFT code", "energy_above_hull_meV_per_atom": 9, "magnetic_order": "ferromagnetic", "kind_of_order_is_decided_in_this_method": false}, "notes_on_the_results": {"notes": ["Part of U 6d lies far down, among the s bands, which pull its lower mark down to −15.2 eV, and can pull its centre too, which comes out at −5.53 eV, so neither is given as a value.", "The remaining notes are on the crystal's structure and ground state.", "The magnetic order is undecided, since the lowest states are too close to rank with confidence.", "The gap depends on the order: in r²SCAN+rVV10 and on the same k-points, another state, with opposed spins and no net moment, has a gap that is 0.17 eV wider."]}, "run_times": {"this_property": ["Our DFT code, r²SCAN+rVV10 single point with density of states (8 atoms, 196 k-points, 1,176-point k-mesh for the density of states, spin-polarised): 50 s on 16 vCPUs (Intel Xeon)."]}}